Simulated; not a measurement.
{"formula": "AgScO2", "space_group": "R-3m", "property": "point defect", "of": {"defect": "O vacancy"}, "method": {"name": "r²SCAN supercell at one k-point, searched from several starting structures in PBEsol, corrected for its size, and set against HSE06's band edges", "program": "VASP 6.6.1, with our DFT code for the band edges and the permittivity, and pydefect 0.10.1 for the correction", "known_error": "Seven anion vacancies' levels were 0.6 eV from measured ones on average; formation energies were 0.5 eV off for Schottky and Frenkel pairs, nearly all in halides, and a like calculation of neutral oxygen vacancies was 0.8 eV off."}, "notes": ["Charges from +2 to 0 were calculated, in a supercell of 64 atoms whose images lie 9.7 Å apart. There, at one mean-value k-point, away from Γ, VASP relaxed six defect structures with PBEsol, and then, with r²SCAN, the best at each charge that the defect held. A relaxation stops, often at its first step in the second functional, once it is predicted to gain under 4 meV more in the first or 8 meV in the second, and that gain is counted. One that runs out of steps may have up to 50 meV left. The size correction (after Kumagai and Oba) uses a static permittivity of 8.4 to 14.1 by axis.", "The remaining notes are on the crystal's structure and ground state.", "r²SCAN puts Cu's and Ag's filled d levels too high, so such a compound's gap is typically 0.8 to 1.5 eV too narrow, and can close."], "caution": "Some of these results are doubtful; see the notes after them.", "values": {"host_band_gap_eV": 3.51, "stable_charges": [2, 1, 0], "further_charges_may_be_stable": true, "transition_levels": [{"charges": "+2/+1", "above_valence_band_eV": 1.05, "below_conduction_band_eV": 2.46}, {"charges": "+1/0", "above_valence_band_eV": 1.68, "below_conduction_band_eV": 1.84}], "formation_energy_with_fermi_level_at_valence_band_top_eV": {"+2": 1.37, "+1": 2.42, "0": 4.1}, "formation_energy_with_fermi_level_in_mid_gap_eV": 4.1, "growth_for_these_energies": {"chemical_potentials_from_elements_at_0_K_eV": {"O": -0.7}, "in_equilibrium_with": ["elemental Ag", "solid Sc₂O₃ from the Materials Project"]}, "unpaired_electrons": {"+2": 0, "+1": 1, "0": 0}, "capture_of_a_carrier": {"charge_before": 1, "captures": "electron", "zero_phonon_line_eV": 1.84, "relaxation_energy_eV": 0.44, "mean_phonon_energy_meV": 42, "huang_rhys_factor": 10.3, "classical_barrier_to_nonradiative_capture_eV": 1.12, "emission_peak_if_radiative_eV": 1.4, "emission_width_at_300_K_eV": 0.39}}, "structure": {"cell": {"a": 3.204, "c": 18.604}, "sites": [["Ag", "3a", 0, 0, 0], ["Sc", "3b", 0, 0, 0.5], ["O", "6c", 0, 0, 0.1116]], "relaxed_in": "r²SCAN", "starting_structure": "a calculated one from the Materials Project"}, "ground_state": {"method": "r²SCAN", "program": "our DFT code", "energy_above_hull_meV_per_atom": 0, "magnetic_order": "none"}, "notes_on_the_results": {"notes": ["Aligned by the mean electrostatic potential, HSE06's valence-band top lies 0.61 eV below r²SCAN's, and its conduction-band bottom 0.39 eV above r²SCAN's, whose gap is 2.51 eV with the supercell's settings. Unless it is said below, a deep level stays put while those edges move, so its depth changes by that edge's shift.", "At a charge of +2, its nearest Ag (at first 2.08 Å away) moves about 0.1 Å inwards, and its 3 nearest Sc (at first 2.11 Å away) move about 0.25 Å outwards. At a charge of +1, with one unpaired electron, its nearest Ag (at first 2.08 Å away) moves about 0.25 Å inwards, and its 3 nearest Sc (at first 2.11 Å away) move about 0.15 Å outwards. At a charge of 0, its nearest Ag (at first 2.08 Å away) moves about 0.5 Å inwards, and its 3 nearest Sc (at first 2.11 Å away) move about 0.1 Å outwards.", "By these energies the crystal can't form from O₂ at 1000 K and 1 bar (−1.10 eV for O), so the growth that needs the least of that gas is taken, whether or not it is the best.", "At a charge of +1 the defect can capture an electron from the conduction-band bottom, which frees 1.84 eV. The atoms then move, by 2.9 amu^½ Å in mass-weighted distance, and give 0.44 eV to phonons, so the emission peaks at 1.40 eV. Of that relaxation, 0.19 eV is the correction for the cell's size, mostly for the ions' polarisation beyond it. The motion and its forces are only those within the cell. By the forces that set off that motion, the phonons' mean energy is 42 meV, and so the Huang–Rhys factor is 10. That makes the band 0.32 eV wide at half its height in the cold, and 0.39 eV at 300 K. The two states' parabolas cross 1.1 eV up, which is the classical barrier to capture without light. Any error in HSE06's gap passes into these energies. Stiff modes rule the phonons' mean energy, so the Huang–Rhys factor is a lower bound. In our tests in GaN, this method's emission peaks were 0.15 to 0.9 eV too low.", "No run was made at a negative charge, since the search stops where PBEsol shows no level of the defect's own for more electrons, so such a state isn't ruled out.", "HSE06 often makes so wide a gap too narrow, by a few tenths of an eV or, in the widest, by over 2 eV, so levels may lie further from one edge or both than is given, and one just inside the true gap may be missed. The edges' error also passes into the formation energies of charged states, and of those with a shallow or localised carrier."]}, "run_times": {"this_property": ["Our DFT code, r²SCAN single point (4 atoms, 196 k-points): 5 s on 4 vCPUs (AMD EPYC).", "Our DFT code, HSE06 single point with band energies, 2 runs (4 atoms, 196 k-points): 13 s (bands at 1 k-point) and 21 s (bands at 2 k-points) on 16 vCPUs (AMD EPYC).", "Our DFT code, r²SCAN single point with band energies (4 atoms, 432 k-points, bands at 4 k-points): 6 s on 4 vCPUs (AMD EPYC).", "Our DFT code, r²SCAN DFPT Γ-point phonons, permittivity and Born charges with their ground state (4 atoms, 196 k-points, further k-points of its own for the field's response): 20 s on 4 vCPUs (AMD EPYC).", "pydefect, finite-size charge corrections, 7 runs: 2 to 3 s each on 4 vCPUs, summing to 20 s.", "Its runs, timed or not, include those on the perfect crystal, and any on an element, but not those behind its hull of competing phases."]}}